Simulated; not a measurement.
{"formula": "Bi2SbAs", "space_group": "R3m", "property": "orbital make-up of the electronic states", "method": {"name": "r²SCAN+rVV10, with Löwdin's projections of the states", "program": "our DFT code", "known_error": "In our tests on 61 crystals, our DFT code and VASP agreed within 0.05 eV on a centre and 1 point on a share nine times in ten, but another choice of orbitals often changes a share by 10 to 60% of itself, and typically moves a centre by 0.1 eV, or by 0.3 for an early metal's d and 0.7 for a metal's p."}, "notes": ["Our DFT code projects the states on free atoms' orbitals, made orthogonal by Löwdin's method, and our own script averages over energy, so counts and shares are approximate.", "A shell's centre is the mean energy of the middle 80% of its filled states, over all its element's atoms, and its marks are the means around their 10% and 90% points. Its count includes its share of the bonds, so a formally empty shell has one too.", "Energies are from the Fermi level, and states are counted down to −17 eV. A shell may have gaps between its marks, so its centre is a mean and needn't be a level. Weight in a distant band can pull a mark far out, and the centre too.", "Densities of states are of both spins, and are converged to about 5%, except beside narrow peaks and in dips. Those at the Fermi level are averaged over about 0.1 eV, so beside a steep edge they take in its tail.", "The rest of the states lies in shells that aren't named, such as most elements' outer s, or in no orbital, as between the atoms.", "These states are calculated without spin–orbit coupling, which would split Bi 6p and Sb 5p."], "structure": {"cell": {"a": 4.195, "c": 25.155}, "sites": [["Bi", "3a", 0, 0, 0], ["Bi", "3a", 0, 0, 0.1831], ["Sb", "3a", 0, 0, 0.3999], ["As", "3a", 0, 0, 0.5743]], "relaxed_in": "r²SCAN+rVV10", "starting_structure": "a calculated one from the Alexandria database"}, "values": {"filled_shells": {"Bi 6s": {"electrons_per_atom": 1.9, "centre_eV": -11.1, "lower_mark_eV": -13.1, "upper_mark_eV": -5.7}, "Bi 6p": {"electrons_per_atom": 2.9, "centre_eV": -3.31, "lower_mark_eV": -8.4, "upper_mark_eV": -1.3}, "Sb 5s": {"electrons_per_atom": 1.8, "centre_eV": -9.02, "lower_mark_eV": -12.2, "upper_mark_eV": -4.9}, "Sb 5p": {"electrons_per_atom": 3.3, "centre_eV": -2.61, "lower_mark_eV": -6.9, "upper_mark_eV": -1.0}, "As 4s": {"electrons_per_atom": 1.8, "centre_eV": -10.85, "lower_mark_eV": -13.3, "upper_mark_eV": -6.1}, "As 4p": {"electrons_per_atom": 3.5, "centre_eV": -3.11, "lower_mark_eV": -7.2, "upper_mark_eV": -1.3}}, "states_at_the_fermi_level_per_eV_per_atom": 0.16, "mean_states_per_eV_per_atom_in_ranges_from_the_fermi_level": {"−1.5 to 0 eV": 0.36, "−0.3 to 0 eV": 0.16, "0 to 0.3 eV": 0.12, "0 to 1.5 eV": 0.43}, "shares_at_the_fermi_level_percent": {"Bi 6p": 30, "As 4p": 27, "Sb 5p": 27, "Bi 6s": 8, "As 4s": 4, "Sb 5s": 2, "the rest": 3}, "states_at_the_fermi_level_per_eV_per_atom_of_its_element": {"Bi 6s": 0.025, "Bi 6p": 0.095, "Sb 5s": 0.011, "Sb 5p": 0.17, "As 4s": 0.023, "As 4p": 0.17}}, "ground_state": {"method": "r²SCAN+rVV10", "program": "our DFT code", "energy_above_hull_meV_per_atom": 59, "magnetic_order": "none"}, "notes_on_the_results": {"notes": ["Within 1.5 eV of the Fermi level the density of states, per eV and atom and averaged over about 0.1 eV, is highest (0.83) at the upper end of that range. Within 1.5 eV of the Fermi level it is lowest (0.11) at +0.15 eV."]}, "run_times": {"this_property": ["Our DFT code, r²SCAN+rVV10 single point with density of states (4 atoms, 10×10×10 k-mesh, 18×18×18 k-mesh for the density of states): 30 s on 16 vCPUs (AMD EPYC)."]}}